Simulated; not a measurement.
{"title": "Selective deposition: Hf(NMe₂)₄ [tetrakis(dimethylamido)hafnium] on a layer of the inhibitor SiMe₃(NMe₂) [(dimethylamino)trimethylsilane] on bare Pt(111)", "layer": {"each_molecule_binds_by": "SiMe₃(NMe₂) → SiC₅H₁₄N* + ½ H₂", "molecules_in_the_full_cell": 3, "molecules_per_nm2": 1.8, "note": "The layer is taken as given here, whether or not it would form and last at a process's temperature."}, "notation": "A star marks what is bound to the surface, and an inhibitor's group is written as its formula in square brackets.", "series": [{"series": "Selective deposition: Hf(NMe₂)₄ [tetrakis(dimethylamido)hafnium] on a layer of SiMe₃(NMe₂) [(dimethylamino)trimethylsilane] on each surface", "what_changes": "the surface"}, {"series": "Selective deposition: each precursor on a layer of SiMe₃(NMe₂) [(dimethylamino)trimethylsilane] on bare Pt(111)", "what_changes": "the precursor"}, {"series": "Selective deposition: Hf(NMe₂)₄ [tetrakis(dimethylamido)hafnium] on a layer of each inhibitor on bare Pt(111)", "what_changes": "the inhibitor"}], "method": {"slab": "The slab was cut from the bulk crystal, with 4 atomic layers. The lowest 2 are held at the bulk's places. Its pattern was then repeated in a wider cell. Learned potentials proposed the layer's packing. For this record DFT relaxed all but the 50 held atoms of the slab's 163 (Pt₁₀₀Si₃C₁₅H₄₂N₃), in a periodic cell of 13.88 by 13.88 Å at 120° (1.67 nm²) that is 30 Å high. Those atoms and that height are the full layer's.", "dft": "Plane-wave PAW DFT, with a cutoff of 570 eV (around which the plane waves fade out), a 2×2 mesh of k-points shifted from Γ by 0.5 and 0.5 of a step, Gaussian smearing of 0.2 eV and a dipole correction. Each gas is one molecule in a box, at the same cutoff. Structures were converged on r²SCAN+rVV10's own forces, to 0.05 eV/Å, or at worst 0.1, unless a doubt says otherwise, by our optimiser, in which a learned potential only chooses the next point. Each energy is then a single point with a search for lower electronic states, magnetic ones included. The values in optB88-vdW and rev-vdW-DF2 are such single points on r²SCAN+rVV10's structures, and not those methods' own minima or saddles.", "search": "The structures were proposed by the potential PET-MAD (PET-MAD-S 1.6, learned from r²SCAN without spin), with D3(BJ) added. For binding, the whole precursor was dropped on the layer from up to 30 starts, and the lowest were briefly annealed with the layer. A reaction's own start counts as bound too, unless the potential's way in to it has a hump that would hinder it. A lower start behind such a hump is noted, or listed as a reaction if it binds by over 1.8 eV. Each search's energies count from the lowest, in DFT, of a few forms of the layer alone, among them any lower one that it had itself made. These reactions were searched, unless a note says otherwise: the sort that is fastest on the clean face and up to two others, at the roomiest places that the layer leaves, and the likeliest of a few sorts of attack on the inhibitor. For each, the precursor was lowered into the layer from up to 30 starts, held with its bonds half made, and annealed. The lowest structures were climbed to saddles, or scanned along those bonds. Where the top was low, the precursor was also drawn back out by stages, to look for a higher point on its way in. DFT then converged the best path's top and its products, but didn't follow the path between them. A saddle has a negative curvature in DFT along the reacting bonds, and may have soft unstable motions besides. Where none was reached, the top is a structure that springs held, without the springs' energy, which can lie above or below the true saddle. Where the way in has a top too, the values are for the one whose free energy at 500 K is estimated to be higher, and each rate takes whichever is higher by its own method and temperature. A second learned potential also annealed some of the best structures, and its structure is used where DFT found that clearly lower. A lower pose or path, or another reaction altogether, may exist.", "states": "All of these are r²SCAN+rVV10's, unless a key names another method. An atom's number is its place in the cell, and a bonded neighbour is any atom within about 1.3 times the sum of the covalent radii, which at a saddle can be a mere contact. Energies count from the surface before the step, with any arriving gas far away. The dipole is the whole cell's, and is positive where its positive end is on top. The room above a site is the mean distance to the inhibitors' nearest heavy atom from points 1.5, 3 and 4.5 Å above it, each counted up to 6 Å. Positions are those of the precursor and the atoms that hold it, with the vacuum along +z.", "rates": "Rates are by transition-state theory, from each named method's energies on r²SCAN+rVV10's structures, with a value for each temperature. The spread is the range of the methods' logarithms. rev-vdW-DF2 and optB88-vdW are close kin, so their agreement shows little. Gases are ideal, with their translation, rigid rotation, symmetry number and spin. Estimated vibrations come from a rule of ours, which turns a gas's rigid motions into soft vibrations and is fitted to calculated ones, so their prefactors are only typical ones. On 919 calculated states, most of them outside that fit, it misses the free energy's thermal part by 12% on average (about 13-fold in a rate at 280 °C), and by far more with bulky ligands, so it's shifted to match a like calculated state where there is one. For a bulky precursor that is bonded or reacting on an insulator's layer, that shift instead comes from fits of ours to how tightly its structure is held, made on about 4,000 calculated states. With each face left out in turn, they miss those states' thermal part by 5% on average (about threefold in a rate at 250 °C). They're less sure in the most crowded states, and at a top that is no saddle. On a conductor's layer the same fits are used, and are less sure, since they were made on insulators. They're corrected there by half of their mean miss on the clean face, for that precursor or else for others. Every site is taken to cover 0.2 nm², to match the calculated one, to ignore its neighbours and to trap each molecule that strikes it while it's empty. Desorption follows from that by detailed balance. “At once” marks a constant over kT/h, about 10¹³ s⁻¹, where this theory fails and no spread is given. A reaction's rate is how fast an unreacted site is converted for good, if that were its only reaction. A product can fall back until its by-product leaves, or until a further step uses it up, which is assumed to take a second. Only the time that a site spends unreacted is counted, so a rate can exceed that step's. An H atom that splits off an arriving molecule on a metal is assumed not to return. The rate includes the wait for a molecule, so it can't exceed the collisions, and methods that all reach that limit may still differ on the barrier. Tunnelling, other conformers and a weakly bound molecule's free gliding are left out, so the spread isn't the whole error. These are single steps on an ideal face, and not rates of growth."}, "known_errors": ["This method's transition states missed our check against measurements: r²SCAN+rVV10 put 18 of 19, mostly of small molecules on silicon and metals, lower against the gas than experiments do, and was off by 0.38 eV on average (76% of their mean size, or 3.7 decades in a rate at 250 °C), and rev-vdW-DF2 by 0.30 eV (59%). A second check judged r²SCAN+rVV10's mean errors by pass marks that we fixed beforehand. Its measurements are mostly of small molecules, and its desorptions mostly of weakly bound ones, near 200 K. The 55 free-energy barriers to desorption from metals were 22% off, mostly too high, which passes, but is no better than guessing one value for all (rev-vdW-DF2 was 30% off, mostly too low, and misses). Without Au and Ag r²SCAN+rVV10's error is 32%, which would miss. The 31 on bare oxides and graphite were 18% off, which passes (rev-vdW-DF2 was 29% off, and misses). The 20 prefactors of desorption were 1.5 decades off, mostly too high, which only just passes, but is no better than guessing one value for all. The 16 free-energy barriers to a first reaction on metals were 26% off, mostly too low, which misses (rev-vdW-DF2 was 26% off, mostly too low, and misses). The 14 free-energy barriers to a layer's decomposition on metals were 51% off, mostly too high, which misses, and is no better than guessing one value for all (rev-vdW-DF2 was 50% off, and misses). The worst was four times too high, in a perfect layer that left its fragments no free site, and 3 more layers gave no value. The 10 chances that a precursor reacts at a collision were 4.2 decades off, too high in 8, which misses, and is no better than guessing one value for all (rev-vdW-DF2 was 4.0 decades off, too high in 8, and misses). About half of those references are our estimates from the dose that saturates a face, whereas the calculation is for its best site. The 12 chances that H₂ or CH₄ reacts at a collision with a metal were 1.6 decades off, too high in 12, which passes (rev-vdW-DF2 was 1.0 decades off, too high in 10, and passes). The 43 full layers' densities were 27% off, which misses. On metals the outcome was right for 42 of 43 molecules that react on heating, and 18 of 27 that leave whole, which misses. Another 5 of its slowest cases hadn't ended. No rate was checked for a precursor of Mo, Ru or Hf, on a native oxide, or for any precursor on a layer.", "The layer is one packing in a small periodic cell, on an ideal slab, and a missing molecule repeats in every cell. A real layer has a range of gaps, and boundaries and dirt, and can spread aside to make room. A co-reactant can also change it, as by hydrolysing a silane's remaining ligands. So these numbers don't say whether a real film grows. No barrier in a layer has been checked against a measurement.", "Forty cases on layers were searched again, from another seed and with twice the effort. In r²SCAN+rVV10, 76 bound states moved by 0.06 eV on average (5% of the binding), and three were lower by 0.2 to 0.9 eV. 126 reactions' tops moved by 0.15 eV (13% of their mean distance from the gas's level): 12 were lower by 0.2 to 1.3 eV, and 14 higher by 0.2 to 1.0. So the fastest rate at 250 °C moved over a hundredfold on 17 of 75 faces. Both searches share their potentials and their rules for sites, and can miss the same path.", "Outside the rates, energies are electronic ones, extrapolated to no smearing, with no zero-point, thermal or entropy terms and no spin–orbit coupling. They hold for this slab and coverage, and the slab's size wasn't varied for this case.", "These are calculated steps on ideal slabs, and no forecast of whether or where a film grows, even where the methods agree. A rule that we built on such steps called 22 of 50 published cases of selective deposition rightly (44%), where always saying “no selectivity” gets 25."], "on_the_layer_with_one_molecule_missing": {"the_layer_alone": {"room_above_the_roomiest_site_Å": 4.9, "work_function_eV": 4.03, "dipole_e_Å": 1.64}, "binding": {"value": {"quantity": "adsorption energy of the whole precursor, which is negative where it binds", "eV": {"r²SCAN+rVV10": -3.42, "optB88-vdW": -2.91, "rev-vdW-DF2": -2.63}, "agreement": "The slab's 3 methods with dispersion agree on the sign, and span 0.79 eV, or 23% of r²SCAN+rVV10's value."}, "held_by": "bonding of its Hf to the face's Pt and bonding of its N to the face's Pt", "shortest_distances_Å": {"its N to the face's Pt": 2.1, "its Hf to the face's Pt": 2.73}, "height_of_its_Hf_above_the_undisturbed_layer's_highest_heavy_atom_Å": -2.4, "bader_charge_of_the_bound_molecule_e": 0.53}, "reactions": [{"sort": "scission of one of its C–H bonds", "equation": "Hf(NMe₂)₄ → C₈H₂₃HfN₄* + H*, by C–H scission", "outcome": "DFT converged a saddle, which in the learned potential leads from the whole precursor to the products. On the way in between the inhibitors, the potential found no hump that lay above both its own top of the reaction and a level 1.1 eV under the gas.", "values": [{"quantity": "energy of the saddle, from the layer and the gas apart", "eV": {"r²SCAN+rVV10": -2.63, "optB88-vdW": -2.19, "rev-vdW-DF2": -1.91}, "agreement": "The slab's 3 methods with dispersion agree on the sign, and span 0.72 eV, or 27% of r²SCAN+rVV10's value."}, {"quantity": "barrier, from the bound precursor to the saddle", "eV": {"r²SCAN+rVV10": 0.79, "optB88-vdW": 0.72, "rev-vdW-DF2": 0.72}, "agreement": "The slab's 3 methods with dispersion span 0.07 eV, or 9% of r²SCAN+rVV10's value."}, {"quantity": "that top less the same reaction's on the clean face, each from its own reactants apart, in its own cell and at its own best site, which needn't be the same one", "eV": {"r²SCAN+rVV10": 0.9, "optB88-vdW": 0.73, "rev-vdW-DF2": 0.85}, "agreement": "The slab's 3 methods with dispersion agree on the sign, and span 0.17 eV, or 19% of r²SCAN+rVV10's value."}, {"quantity": "reaction energy with all the products on the surface, from the layer and the gas apart", "eV": {"r²SCAN+rVV10": -3.56, "optB88-vdW": -2.84, "rev-vdW-DF2": -2.67}, "agreement": "The slab's 3 methods with dispersion agree on the sign, and span 0.89 eV, or 25% of r²SCAN+rVV10's value."}], "states": [{"state": "the reaction's top", "energy_eV": -2.63, "lengths_Å": {"C164–H169": 1.61, "H169–Pt95": 1.61, "C164–Pt98": 3.19}, "height_of_its_Hf_above_the_undisturbed_layer's_highest_heavy_atom_Å": -2.4, "bonded_neighbours_Å": {"Pt95": "H169 1.61, 9 Pt at 2.76 to 2.83", "Pt98": "9 Pt at 2.73 to 2.84, Hf143 3.18", "C164": "H168 1.09, H170 1.09, N163 1.32", "H169": "Pt95 1.61"}, "bader_charges_e": {"Pt95": -0.04, "Pt98": -0.05, "C164": 0.6, "H169": 0.0}, "work_function_eV": 3.58, "dipole_e_Å": 2.07}, {"state": "the products on the surface", "energy_eV": -3.56, "lengths_Å": {"C164–H169": 3.58, "H169–Pt95": 2.47, "C164–Pt98": 2.84}, "height_of_its_Hf_above_the_undisturbed_layer's_highest_heavy_atom_Å": -2.4, "bonded_neighbours_Å": {"Pt95": "9 Pt at 2.71 to 2.83", "Pt98": "N163 2.10, 9 Pt at 2.75 to 2.91, Hf143 3.26", "C164": "H168 1.09, H170 1.10, N163 1.46, Pt81 2.06", "H169": "Pt91 1.74, Pt78 1.76"}, "bader_charges_e": {"Pt95": -0.03, "Pt98": 0.14, "C164": 0.26, "H169": -0.06}, "work_function_eV": 3.65, "dipole_e_Å": 2.01}], "positions_Å": {"the reaction's top": "Pt90 11.03 6.39 13.04; Pt95 4.20 8.78 12.84; Pt98 6.97 8.81 12.87; Hf143 8.64 7.53 15.26; C144 9.97 10.02 16.60; N145 9.45 8.69 16.77; C146 9.72 8.24 18.12; H147 11.04 10.06 16.85; H148 9.46 10.75 17.26; H149 9.86 10.36 15.56; H150 9.15 8.81 18.87; H151 9.47 7.18 18.24; H152 10.78 8.37 18.37; C153 11.75 7.08 15.81; N154 10.66 6.36 15.13; C155 10.60 5.00 15.67; H156 12.73 6.76 15.46; H157 11.68 6.92 16.89; H158 11.64 8.14 15.61; H159 10.38 5.05 16.74; H160 9.82 4.42 15.17; H161 11.54 4.46 15.52; C162 6.78 10.19 15.89; N163 6.69 8.80 15.46; C164 5.51 8.26 15.65; H165 7.63 10.68 15.40; H166 5.88 10.74 15.59; H167 6.91 10.24 16.97; H168 5.40 7.19 15.50; H169 4.53 8.60 14.41; H170 4.77 8.77 16.27; C171 7.03 6.59 17.69; N172 7.65 6.18 16.44; C173 7.27 4.82 16.15; H174 7.21 7.64 17.91; H175 7.40 5.99 18.53; H176 5.94 6.44 17.65; H177 7.68 4.48 15.20; H178 6.17 4.71 16.08; H179 7.61 4.14 16.95"}}], "not_searched": ["No further reaction was searched, since in the learned potential the precursor reacts freely with the face itself."], "note_on_the_rates": "The bound precursor hardly leaves at these temperatures, so its metal is taken up however slowly it then reacts.", "rates": {"celsius": [150, 250, 350], "gas_pressure_Pa": 10, "log10_collisions_with_a_site_per_second": [4.1, 4.1, 4.0], "the_whole_molecule": {"vibrations": "estimated", "entropy_of_adsorption_J_per_mol_K_at_250_C_and_1_bar": -322, "desorption": {"log10_prefactor_per_second_at_250_C": 24.7, "arrhenius_activation_energy_eV_at_250_C": {"r²SCAN+rVV10": 3.34, "rev-vdW-DF2": 2.56, "optB88-vdW": 2.83}, "log10_rate_constant_per_second": {"r²SCAN+rVV10": [-15.1, -7.5, -2.3], "rev-vdW-DF2": [-5.8, 0.1, 4.0], "optB88-vdW": [-9.1, -2.6, 1.8], "spread": [9.3, 7.6, 6.3]}}, "log10_share_of_sites_taken_if_it_did_not_react": {"r²SCAN+rVV10": [0.0, 0.0, 0.0], "rev-vdW-DF2": [0.0, 0.0, -0.3], "optB88-vdW": [0.0, 0.0, 0.0], "spread": [0.0, 0.0, 0.3]}}, "reactions": [{"equation": "Hf(NMe₂)₄ → C₈H₂₃HfN₄* + H*, by C–H scission", "note": "By r²SCAN+rVV10 at 150 °C its H could return within a second, so its rate holds only if that H is carried off.", "vibrations": "estimated", "over_its_transition_state_from_the_bound_molecule": {"log10_prefactor_per_second_at_250_C": 14.2, "arrhenius_activation_energy_eV_at_250_C": {"r²SCAN+rVV10": 0.73, "rev-vdW-DF2": 0.66, "optB88-vdW": 0.67}, "log10_rate_constant_per_second": {"r²SCAN+rVV10": [5.5, 7.2, 8.3], "rev-vdW-DF2": [6.3, 7.8, 8.8], "optB88-vdW": [6.3, 7.8, 8.8], "spread": [0.8, 0.6, 0.5]}}, "log10_reverse_rate_constant_per_second": {"r²SCAN+rVV10": [2.5, 4.7, 6.2], "rev-vdW-DF2": [4.5, 6.3, 7.5], "optB88-vdW": [5.7, 7.3, 8.3], "spread": [3.2, 2.6, 2.1]}, "log10_chance_that_a_colliding_molecule_reacts_before_it_leaves": {"r²SCAN+rVV10": [0.0, 0.0, 0.0], "rev-vdW-DF2": [0.0, 0.0, 0.0], "optB88-vdW": [0.0, 0.0, 0.0], "spread": [0.0, 0.0, 0.0]}, "log10_rate_per_site_per_second": {"r²SCAN+rVV10": [4.1, 4.1, 4.0], "rev-vdW-DF2": [4.1, 4.1, 4.0], "optB88-vdW": [4.1, 4.1, 4.0], "spread": [0.0, 0.0, 0.0]}}]}}, "run_times": ["annealing of the layer with the learned potential PET-MAD and D3(BJ), 2 runs (142 to 163 atoms): 350 to 596 s each on 16 vCPUs (Intel Xeon).", "search for the precursor's poses on the layer with the learned potential PET-MAD and D3(BJ), 2 runs (179 to 200 atoms): 668 to 825 s each on 16 vCPUs (AMD EPYC, Intel Xeon).", "search for the precursor's reaction in the layer with the learned potential PET-MAD and D3(BJ), 4 runs (179 to 200 atoms): 3,139 to 3,808 s each on 16 vCPUs (AMD EPYC, Intel Xeon).", "r²SCAN+rVV10 relaxation of a molecule in the DFT code, with the learned potential PET-MAD choosing the steps (37 atoms): 141 s on 16 vCPUs (AMD EPYC).", "r²SCAN+rVV10 single point of a molecule in the DFT code, with a search for lower electronic states (37 atoms): 52 s on 16 vCPUs (AMD EPYC).", "r²SCAN+rVV10 relaxation, with the learned potential PET-MAD choosing the steps, 13 runs (142 to 200 atoms): 139 to 2,354 s each on 16 vCPUs (AMD EPYC, Intel Xeon).", "anneals by molecular dynamics, and relaxations with a learned potential, and not DFT, 7 runs (179 to 200 atoms): 70 to 231 s each on one shared H100.", "a run of the DFT code that needed more memory, 5 runs (200 atoms): 900 to 2,096 s each on 16 vCPUs (AMD EPYC, Intel Xeon).", "r²SCAN+rVV10 single point, with a search for lower electronic states, 5 runs (200 atoms): 1,341 to 4,585 s each on 32 vCPUs (AMD EPYC, Intel Xeon).", "r²SCAN+rVV10 single point, with a search for lower electronic states, 5 runs (142 to 179 atoms): 1,854 to 7,178 s each on 16 vCPUs (AMD EPYC, Intel Xeon).", "r²SCAN+rVV10 search for a saddle in the DFT code, with the learned potential PET-MAD choosing the steps, 5 runs (179 to 200 atoms): 577 to 2,410 s each on 16 vCPUs (AMD EPYC, Intel Xeon).", "rev-vdW-DF2 single point, with a search for lower electronic states, 9 runs (142 to 200 atoms): 1,088 to 3,488 s each on 16 vCPUs (AMD EPYC, Intel Xeon).", "optB88-vdW single point, with a search for lower electronic states, 10 runs (142 to 200 atoms): 990 to 3,609 s each on 16 vCPUs (AMD EPYC, Intel Xeon).", "rev-vdW-DF2 single point of a molecule in the DFT code, with a search for lower electronic states (37 atoms): 38 s on 16 vCPUs (AMD EPYC).", "optB88-vdW single point of a molecule in the DFT code, with a search for lower electronic states (37 atoms): 36 s on 16 vCPUs (AMD EPYC).", "rev-vdW-DF2 single point, with a search for lower electronic states (179 atoms): 738 s on 32 vCPUs (AMD EPYC)."]}